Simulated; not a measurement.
{"material": "Ti on 6H-SiC(000-1)", "family": "contacts to silicon carbide", "design": {"semiconductor": "6H-SiC", "face": "(000-1)", "contact": "Ti"}, "name": "Ti on 6H-SiC(000-1)", "semiconductor": "6H-SiC", "semiconductor_face": "(000-1)", "contact": "Ti", "contact_structure": "hcp", "contact_space_group": "P6_3/mmc", "spin": "none, so any magnetic order is left out", "terminating_element": null, "segregated_element": null, "method": "Periodic cells of alternating semiconductor and contact, each with two interfaces and its own orientation of the contact, which takes the strain. The learned potential PET-MAD chose each cell's endings and arrangement. Our DFT code then relaxed all but the semiconductor's middle in r²SCAN (PAW, 480 eV). A barrier joins r²SCAN's Fermi level to the bulk's HSE06 band edges through the electrostatic potential in that middle, with spin–orbit coupling in the valence edge. It is the named face's, and the interface energy is the mean of that face's and the opposite one's. The interface energy is against the bulk semiconductor and the strained contact, whose strain energy is the learned potential's, at the chemical potentials given, which are in the middle of any range that is left free, and against the pure element for any added atoms. That with no reservoir has each cell at the potentials that favour it least, of those that the two crystals allow. A relaxation has settled once its forces are under 0.12 eV/Å and the next step promises under 0.03 eV, or once they are under 0.35 eV/Å and two steps have gained under 0.03 eV.", "check_against_measurements": {"summary": "This method failed its comparison with measurements on such contacts. Against 8 published barriers of cleanly laid or reacted contacts on bare 6H-SiC, it was 0.39 eV off (root mean square), and 0.18 eV too high on average. Seven more, on oxygen-covered 3C-SiC, were 0.71 eV too low. Over all 15, the difference between two contacts was 0.51 eV off, which is worse than the 0.41 eV of predicting none, and had the right sign in only 12 of 23 pairs that differ by 0.2 eV or more. Most compounds, and interface energies, are unchecked. The calculated gaps are 0.11 to 0.14 eV under the measured ones in Hara's thesis (Kyoto University). So these values are this method's, and aren't known to be a real contact's.", "properties": {}}, "notes": ["on this polar face the barrier is rough, as the potential's slope in the semiconductor's middle is followed in a straight line to the face", "every interface is clean and at 0 K; the search lets the outer 3 to 4 Å of each crystal mix, which for a reactive metal can take up most or all of the contact, as that may be only 11 Å thick", "the search is short and can miss the lowest arrangement, and the barriers have no image lowering or band bending", "the k-mesh is shifted to leave out the zone's centre, so states at a band's very edge aren't sampled; a negative barrier means that the Fermi level lies in the band, and its size is rough", "VASP supplied the band edges' small steps from the k-mesh to the true extrema, and the spin–orbit shift", "the search could add or remove outer atoms, so the element that meets the contact needn't be the one that usually ends this face"], "caution": "Some of these results are doubtful; see the notes after them.", "electron_barrier_eV": 0.48, "hole_barrier_eV": 2.42, "hse06_band_gap_eV": 2.91, "interface_energy_J_per_m2": -1.5, "interface_energy_with_no_reservoir_J_per_m2": -1.26, "values_are": "means over the cells", "cells_without_a_result": 0, "barrier_standard_error_eV": 0.19, "barrier_standard_error_is": "from the 0.27 eV by which such a contact's cells usually scatter", "chemical_potentials_against_the_elements_eV": {"Si": -0.36, "C": -0.36, "Ti": 0.0}, "cells": [{"contact_face": "(0001)", "contact_strains_percent": [4.8, 4.8], "area_angstrom2": 24.6, "formula": "C29Si27Ti21", "electron_barrier_eV": 0.47, "hole_barrier_eV": 2.44, "interface_energy_J_per_m2": -1.62, "rough_electron_barrier_at_the_opposite_face_eV": 0.86, "k_mesh": [6, 6, 1], "largest_force_eV_per_angstrom": 0.056, "relaxation_settled": true, "thickest_mixed_layer_angstrom": 1.2, "contact_atoms": 21, "contact_atoms_over_3.6_angstrom_from_the_semiconductors": 12, "structure_from_the_learned_potential": {"lattice_angstrom": [[4.615, 2.664, 0.0], [-4.615, 2.664, 0.0], [0.025, -1.809, 38.097]], "species": ["Ti", "Ti", "Ti", "C", "C", "Ti", "Ti", "Ti", "Si", "Si", "Si", "C", "C", "C", "Si", "Si", "Si", "C", "C", "C", "Si", "Si", "Si", "C", "C", "C", "Si", "Si", "Si", "C", "C", "C", "Si", "Si", "Si", "C", "C", "C", "Si", "Si", "Si", "C", "C", "C", "Si", "Si", "Si", "C", "C", "C", "Si", "Si", "Si", "C", "C", "C", "Si", "Si", "Si", "C", "C", "C", "Ti", "Ti", "Ti", "Ti", "Ti", "Ti", "Ti", "Ti", "Ti", "Ti", "Ti", "Ti", "Ti", "Ti", "Ti"], "cartesian_positions_angstrom": [[0.057, 1.745, -14.72], [3.077, 1.844, -14.718], [1.483, 4.41, -14.719], [0.002, 0.002, -13.529], [1.538, 2.666, -13.529], [3.077, 3.466, -12.322], [1.463, 0.935, -12.319], [0.077, 3.601, -12.321], [-0.005, 1.78, -10.353], [-1.539, 4.439, -10.351], [-3.074, 1.78, -10.352], [0.0, 3.555, -9.762], [1.537, 0.891, -9.762], [3.076, 3.554, -9.762], [3.077, 3.554, -7.863], [0.0, 3.555, -7.863], [-3.077, 3.555, -7.863], [-1.538, 2.666, -7.257], [-4.615, 2.666, -7.256], [1.538, 2.667, -7.255], [-1.537, 2.666, -5.348], [0.001, 0.001, -5.347], [1.539, 2.666, -5.347], [1.539, 0.889, -4.726], [-1.538, 0.889, -4.726], [0.0, 3.554, -4.726], [1.538, 0.888, -2.831], [-1.538, 0.888, -2.831], [0.0, 3.553, -2.831], [0.0, 1.776, -2.204], [1.538, 4.441, -2.204], [-1.538, 4.441, -2.204], [0.0, 1.776, -0.317], [1.538, 4.441, -0.317], [-1.538, 4.441, -0.317], [-1.538, 2.664, 0.307], [0.0, 0.0, 0.307], [1.538, 2.664, 0.307], [-1.538, 2.664, 2.2], [0.0, 0.0, 2.2], [1.538, 2.664, 2.2], [0.0, 1.776, 2.831], [1.538, 4.441, 2.831], [-1.538, 4.441, 2.831], [-0.0, 1.774, 4.712], [1.538, 4.439, 4.712], [-1.539, 4.438, 4.712], [1.538, 0.886, 5.349], [-1.538, 0.886, 5.35], [0.0, 3.55, 5.349], [-3.078, 3.549, 7.219], [-0.001, 3.549, 7.219], [-1.539, 0.885, 7.22], [1.537, 2.661, 7.855], [-4.616, 2.661, 7.855], [-1.539, 2.661, 7.855], [-4.613, 2.661, 9.726], [-1.536, 2.661, 9.726], [1.54, 2.661, 9.726], [-3.075, 3.55, 10.406], [0.002, 3.55, 10.406], [-1.537, 0.885, 10.406], [-1.536, 4.437, 11.944], [0.002, 1.772, 11.945], [-3.074, 1.772, 11.946], [0.0, 5.315, 14.194], [-1.535, 2.653, 14.194], [1.542, 2.65, 14.194], [1.538, 4.431, 16.492], [-1.538, 4.431, 16.494], [0.0, 1.766, 16.492], [0.017, 5.307, 18.762], [1.549, 2.643, 18.762], [-1.525, 2.64, 18.762], [1.559, 4.414, 21.036], [-1.526, 4.424, 21.033], [0.005, 1.75, 21.036]]}, "structure_relaxed_in_r2scan": {"lattice_angstrom": [[4.615, 2.664, 0.0], [-4.615, 2.664, 0.0], [0.006, -1.798, 38.026]], "species": ["Ti", "Ti", "Ti", "C", "C", "Ti", "Ti", "Ti", "Si", "Si", "Si", "C", "C", "C", "Si", "Si", "Si", "C", "C", "C", "Si", "Si", "Si", "C", "C", "C", "Si", "Si", "Si", "C", "C", "C", "Si", "Si", "Si", "C", "C", "C", "Si", "Si", "Si", "C", "C", "C", "Si", "Si", "Si", "C", "C", "C", "Si", "Si", "Si", "C", "C", "C", "Si", "Si", "Si", "C", "C", "C", "Ti", "Ti", "Ti", "Ti", "Ti", "Ti", "Ti", "Ti", "Ti", "Ti", "Ti", "Ti", "Ti", "Ti", "Ti"], "cartesian_positions_angstrom": [[0.054, 1.746, -14.781], [3.077, 1.836, -14.772], [1.484, 4.41, -14.78], [0.002, 0.002, -13.606], [1.536, 2.666, -13.606], [3.077, 3.459, -12.38], [1.456, 0.936, -12.381], [0.082, 3.601, -12.381], [0.004, 1.775, -10.384], [-1.538, 4.445, -10.383], [-3.08, 1.775, -10.384], [-0.005, 3.55, -9.745], [1.543, 0.886, -9.745], [3.077, 3.559, -9.746], [3.076, 3.555, -7.87], [-0.002, 3.552, -7.869], [-3.076, 3.552, -7.869], [-1.539, 2.665, -7.24], [-4.615, 2.665, -7.244], [1.538, 2.665, -7.244], [-1.538, 2.665, -5.35], [0.0, 0.0, -5.352], [1.538, 2.665, -5.352], [1.538, 0.889, -4.716], [-1.538, 0.888, -4.716], [0.0, 3.553, -4.716], [1.538, 0.888, -2.831], [-1.538, 0.888, -2.831], [0.0, 3.553, -2.831], [0.0, 1.776, -2.204], [1.538, 4.441, -2.204], [-1.538, 4.441, -2.204], [0.0, 1.776, -0.317], [1.538, 4.441, -0.317], [-1.538, 4.441, -0.317], [-1.538, 2.664, 0.307], [0.0, 0.0, 0.307], [1.538, 2.664, 0.307], [-1.538, 2.664, 2.2], [0.0, 0.0, 2.2], [1.538, 2.664, 2.2], [0.0, 1.776, 2.831], [1.538, 4.441, 2.831], [-1.538, 4.441, 2.831], [0.001, 1.776, 4.72], [1.539, 4.44, 4.72], [-1.538, 4.44, 4.72], [1.539, 0.887, 5.349], [-1.538, 0.887, 5.349], [0.0, 3.552, 5.349], [-3.076, 3.551, 7.238], [0.001, 3.551, 7.238], [-1.537, 0.887, 7.238], [1.539, 2.663, 7.86], [-4.614, 2.663, 7.86], [-1.537, 2.663, 7.86], [-4.614, 2.661, 9.751], [-1.537, 2.662, 9.751], [1.541, 2.661, 9.751], [-3.075, 3.55, 10.396], [0.001, 3.551, 10.396], [-1.537, 0.885, 10.396], [-1.537, 4.434, 11.946], [-0.0, 1.774, 11.934], [-3.072, 1.774, 11.936], [0.017, 5.338, 14.158], [-1.532, 2.641, 14.177], [1.523, 2.666, 14.16], [1.522, 4.422, 16.419], [-1.529, 4.454, 16.395], [0.027, 1.752, 16.425], [-0.014, 5.304, 18.665], [1.563, 2.645, 18.661], [-1.538, 2.673, 18.629], [1.557, 4.432, 20.86], [-1.537, 4.39, 20.87], [-0.007, 1.773, 20.856]]}}, {"contact_face": "(0001)", "contact_strains_percent": [4.8, 4.8], "area_angstrom2": 57.4, "formula": "C61Si56Ti49", "electron_barrier_eV": 0.5, "hole_barrier_eV": 2.41, "interface_energy_J_per_m2": -1.38, "rough_electron_barrier_at_the_opposite_face_eV": 0.84, "k_mesh": [4, 4, 1], "largest_force_eV_per_angstrom": 0.028, "relaxation_settled": true, "thickest_mixed_layer_angstrom": 1.3, "contact_atoms": 49, "contact_atoms_over_3.6_angstrom_from_the_semiconductors": 28, "structure_from_the_learned_potential": {"lattice_angstrom": [[6.153, 5.329, 0.0], [-7.692, 2.664, 0.0], [3.52, -0.716, 35.674]], "species": ["Ti", "Ti", "Ti", "Ti", "Ti", "Ti", "Ti", "C", "C", "C", "C", "C", "Ti", "Ti", "Ti", "Ti", "Ti", "Ti", "Ti", "Si", "Si", "Si", "Si", "Si", "Si", "Si", "C", "C", "C", "C", "C", "C", "C", "Si", "Si", "Si", "Si", "Si", "Si", "Si", "C", "C", "C", "C", "C", "C", "C", "Si", "Si", "Si", "Si", "Si", "Si", "Si", "C", "C", "C", "C", "C", "C", "C", "Si", "Si", "Si", "Si", "Si", "Si", "Si", "C", "C", "C", "C", "C", "C", "C", "Si", "Si", "Si", "Si", "Si", "Si", "Si", "C", "C", "C", "C", "C", "C", "C", "Si", "Si", "Si", "Si", "Si", "Si", "Si", "C", "C", "C", "C", "C", "C", "C", "Si", "Si", "Si", "Si", "Si", "Si", "Si", "C", "C", "C", "C", "C", "C", "C", "Si", "Si", "Si", "Si", "Si", "Si", "Si", "C", "C", "C", "C", "C", "C", "C", "Ti", "Ti", "Ti", "Ti", "Ti", "Ti", "Ti", "Ti", "Ti", "Ti", "Ti", "Ti", "Ti", "Ti", "Ti", "Ti", "Ti", "Ti", "Ti", "Ti", "Ti", "Ti", "Ti", "Ti", "Ti", "Ti", "Ti", "Ti", "Ti", "Ti", "Ti", "Ti", "Ti", "Ti", "Ti"], "cartesian_positions_angstrom": [[-3.178, 3.517, -12.298], [0.059, 3.485, -12.246], [3.077, 3.671, -12.225], [-6.104, 3.526, -12.186], [1.541, 6.204, -12.153], [-1.498, 0.934, -12.149], [-1.562, 6.168, -12.143], [-3.064, 1.791, -11.046], [0.03, 1.779, -11.031], [4.626, 4.446, -11.051], [1.526, 4.434, -11.036], [0.006, 7.084, -11.043], [-1.508, 7.982, -9.857], [-1.557, 2.62, -9.84], [3.092, 5.312, -9.851], [-4.588, 2.602, -9.832], [-3.084, 5.376, -9.838], [1.46, 2.717, -9.82], [0.057, 5.367, -9.817], [-3.074, 3.56, -7.864], [-6.144, 3.554, -7.859], [-1.535, 0.889, -7.854], [3.078, 3.546, -7.858], [-1.54, 6.214, -7.857], [-0.009, 3.557, -7.852], [1.543, 6.217, -7.847], [1.536, 2.665, -7.256], [-3.076, 5.33, -7.254], [-7.687, 2.666, -7.256], [-1.541, 2.666, -7.252], [3.081, 5.325, -7.255], [-0.001, 5.332, -7.252], [-4.608, 2.668, -7.253], [-4.614, 2.666, -5.348], [-3.077, 5.332, -5.349], [-1.54, 2.666, -5.348], [0.0, 5.331, -5.348], [0.001, 0.003, -5.349], [1.536, 2.666, -5.35], [3.078, 5.33, -5.349], [-6.153, 3.553, -4.731], [3.075, 3.553, -4.732], [-3.077, 3.555, -4.73], [-1.539, 6.219, -4.731], [-1.538, 0.89, -4.73], [-0.002, 3.554, -4.731], [1.539, 6.218, -4.731], [-6.153, 3.553, -2.831], [3.077, 3.553, -2.831], [-3.077, 3.553, -2.831], [-1.538, 6.217, -2.831], [-1.538, 0.888, -2.831], [0.0, 3.553, -2.831], [1.538, 6.217, -2.831], [0.0, 1.776, -2.204], [1.538, 4.441, -2.204], [-4.615, 4.441, -2.204], [4.615, 4.441, -2.204], [-3.077, 1.776, -2.204], [-1.538, 4.441, -2.204], [0.0, 7.105, -2.204], [0.0, 1.776, -0.317], [1.538, 4.441, -0.317], [-4.615, 4.441, -0.317], [4.615, 4.441, -0.317], [-3.077, 1.776, -0.317], [-1.538, 4.441, -0.317], [0.0, 7.105, -0.317], [-4.615, 2.664, 0.307], [-3.077, 5.329, 0.307], [-1.538, 2.664, 0.307], [0.0, 5.329, 0.307], [0.0, 0.0, 0.307], [1.538, 2.664, 0.307], [3.077, 5.329, 0.307], [-4.615, 2.664, 2.2], [-3.077, 5.329, 2.2], [-1.538, 2.664, 2.2], [0.0, 5.329, 2.2], [0.0, 0.0, 2.2], [1.538, 2.664, 2.2], [3.077, 5.329, 2.2], [0.0, 1.776, 2.831], [1.538, 4.441, 2.831], [-4.615, 4.441, 2.831], [4.615, 4.441, 2.831], [-3.077, 1.776, 2.831], [-1.538, 4.441, 2.831], [0.0, 7.105, 2.831], [-0.001, 1.774, 4.713], [1.538, 4.438, 4.713], [-4.615, 4.438, 4.713], [4.614, 4.438, 4.712], [-3.078, 1.774, 4.712], [-1.54, 4.439, 4.713], [-0.001, 7.102, 4.712], [-6.154, 3.549, 5.349], [3.076, 3.549, 5.35], [-3.077, 3.55, 5.351], [-1.539, 6.215, 5.349], [-1.54, 0.885, 5.349], [-0.001, 3.55, 5.35], [1.538, 6.215, 5.35], [-3.078, 3.549, 7.221], [-1.541, 6.213, 7.22], [-0.002, 3.548, 7.221], [3.074, 3.548, 7.221], [-6.154, 3.548, 7.22], [1.536, 6.213, 7.221], [-1.541, 0.884, 7.22], [-1.54, 2.66, 7.857], [1.536, 2.659, 7.855], [3.075, 5.324, 7.856], [-0.002, 5.325, 7.855], [-7.693, 2.661, 7.854], [-3.079, 5.325, 7.856], [-4.616, 2.66, 7.856], [1.54, 2.661, 9.726], [3.078, 5.326, 9.727], [-1.536, 2.66, 9.728], [-7.69, 2.662, 9.726], [0.003, 5.325, 9.726], [-3.076, 5.325, 9.727], [-4.612, 2.661, 9.728], [3.077, 3.547, 10.407], [-1.537, 6.214, 10.4], [-1.538, 0.884, 10.408], [0.004, 3.549, 10.407], [-6.153, 3.552, 10.407], [1.54, 6.215, 10.408], [-3.073, 3.549, 10.408], [4.617, 4.425, 11.939], [1.551, 4.447, 11.949], [-0.012, 1.775, 11.952], [-1.524, 4.444, 11.941], [-0.009, 7.107, 11.94], [-4.608, 4.423, 11.95], [-3.075, 1.773, 11.958], [1.543, 2.652, 14.102], [-1.591, 2.738, 14.201], [0.079, 5.378, 14.179], [3.17, 5.322, 14.197], [6.069, 5.34, 14.18], [-3.052, 5.227, 14.178], [-4.663, 2.565, 14.204], [1.544, 2.656, 16.616], [-3.641, 3.483, 16.525], [4.416, 3.925, 16.508], [-1.304, 1.42, 16.54], [-0.998, 4.536, 16.507], [-6.514, 2.214, 16.516], [1.89, 5.77, 16.533], [0.435, 1.244, 18.801], [-4.847, 2.107, 18.806], [-4.332, 5.109, 18.772], [3.723, 5.46, 18.806], [-1.996, 3.14, 18.8], [-1.506, 6.186, 18.794], [0.851, 4.312, 18.791], [1.689, 2.674, 21.047], [-3.789, 3.482, 21.062], [4.472, 3.849, 21.016], [-1.292, 1.605, 21.076], [-0.843, 4.381, 21.059], [-6.706, 2.247, 21.04], [1.954, 5.79, 20.955]]}, "structure_relaxed_in_r2scan": {"lattice_angstrom": [[6.153, 5.329, 0.0], [-7.692, 2.664, 0.0], [3.306, -0.647, 35.656]], "species": ["Ti", "Ti", "Ti", "Ti", "Ti", "Ti", "Ti", "C", "C", "C", "C", "C", "Ti", "Ti", "Ti", "Ti", "Ti", "Ti", "Ti", "Si", "Si", "Si", "Si", "Si", "Si", "Si", "C", "C", "C", "C", "C", "C", "C", "Si", "Si", "Si", "Si", "Si", "Si", "Si", "C", "C", "C", "C", "C", "C", "C", "Si", "Si", "Si", "Si", "Si", "Si", "Si", "C", "C", "C", "C", "C", "C", "C", "Si", "Si", "Si", "Si", "Si", "Si", "Si", "C", "C", "C", "C", "C", "C", "C", "Si", "Si", "Si", "Si", "Si", "Si", "Si", "C", "C", "C", "C", "C", "C", "C", "Si", "Si", "Si", "Si", "Si", "Si", "Si", "C", "C", "C", "C", "C", "C", "C", "Si", "Si", "Si", "Si", "Si", "Si", "Si", "C", "C", "C", "C", "C", "C", "C", "Si", "Si", "Si", "Si", "Si", "Si", "Si", "C", "C", "C", "C", "C", "C", "C", "Ti", "Ti", "Ti", "Ti", "Ti", "Ti", "Ti", "Ti", "Ti", "Ti", "Ti", "Ti", "Ti", "Ti", "Ti", "Ti", "Ti", "Ti", "Ti", "Ti", "Ti", "Ti", "Ti", "Ti", "Ti", "Ti", "Ti", "Ti", "Ti", "Ti", "Ti", "Ti", "Ti", "Ti", "Ti"], "cartesian_positions_angstrom": [[-3.134, 3.527, -12.375], [0.05, 3.509, -12.274], [3.074, 3.676, -12.278], [-6.084, 3.504, -12.225], [1.532, 6.204, -12.184], [-1.529, 0.931, -12.199], [-1.575, 6.194, -12.185], [-3.081, 1.819, -11.09], [0.035, 1.785, -11.11], [4.616, 4.445, -11.097], [1.519, 4.433, -11.08], [-0.004, 7.089, -11.077], [-1.533, 7.997, -9.906], [-1.542, 2.621, -9.891], [3.092, 5.326, -9.906], [-4.606, 2.6, -9.849], [-3.092, 5.348, -9.894], [1.484, 2.69, -9.866], [0.047, 5.369, -9.845], [-3.073, 3.561, -7.894], [-6.154, 3.553, -7.882], [-1.536, 0.889, -7.873], [3.083, 3.544, -7.887], [-1.547, 6.217, -7.887], [-0.007, 3.55, -7.88], [1.546, 6.216, -7.859], [1.538, 2.666, -7.243], [-3.076, 5.327, -7.238], [-7.692, 2.664, -7.233], [-1.542, 2.665, -7.238], [3.081, 5.322, -7.235], [-0.002, 5.328, -7.247], [-4.611, 2.668, -7.244], [-4.614, 2.665, -5.354], [-3.076, 5.327, -5.352], [-1.539, 2.665, -5.351], [-0.001, 5.328, -5.355], [-0.0, -0.001, -5.349], [1.538, 2.664, -5.354], [3.078, 5.327, -5.349], [-6.153, 3.552, -4.72], [3.077, 3.552, -4.719], [-3.077, 3.552, -4.719], [-1.538, 6.215, -4.719], [-1.538, 0.888, -4.718], [0.0, 3.553, -4.72], [1.538, 6.217, -4.72], [-6.153, 3.553, -2.831], [3.077, 3.553, -2.831], [-3.077, 3.553, -2.831], [-1.538, 6.217, -2.831], [-1.538, 0.888, -2.831], [0.0, 3.553, -2.831], [1.538, 6.217, -2.831], [0.0, 1.776, -2.204], [1.538, 4.441, -2.204], [-4.615, 4.441, -2.204], [4.615, 4.441, -2.204], [-3.077, 1.776, -2.204], [-1.538, 4.441, -2.204], [0.0, 7.105, -2.204], [0.0, 1.776, -0.317], [1.538, 4.441, -0.317], [-4.615, 4.441, -0.317], [4.615, 4.441, -0.317], [-3.077, 1.776, -0.317], [-1.538, 4.441, -0.317], [0.0, 7.105, -0.317], [-4.615, 2.664, 0.307], [-3.077, 5.329, 0.307], [-1.538, 2.664, 0.307], [0.0, 5.329, 0.307], [0.0, 0.0, 0.307], [1.538, 2.664, 0.307], [3.077, 5.329, 0.307], [-4.615, 2.664, 2.2], [-3.077, 5.329, 2.2], [-1.538, 2.664, 2.2], [0.0, 5.329, 2.2], [0.0, 0.0, 2.2], [1.538, 2.664, 2.2], [3.077, 5.329, 2.2], [0.0, 1.776, 2.831], [1.538, 4.441, 2.831], [-4.615, 4.441, 2.831], [4.615, 4.441, 2.831], [-3.077, 1.776, 2.831], [-1.538, 4.441, 2.831], [0.0, 7.105, 2.831], [0.002, 1.776, 4.717], [1.539, 4.44, 4.717], [-4.615, 4.442, 4.717], [4.616, 4.441, 4.717], [-3.077, 1.776, 4.717], [-1.539, 4.441, 4.717], [-0.0, 7.105, 4.716], [-6.152, 3.552, 5.345], [3.078, 3.553, 5.344], [-3.077, 3.552, 5.345], [-1.538, 6.216, 5.346], [-1.538, 0.889, 5.345], [-0.0, 3.553, 5.345], [1.538, 6.216, 5.345], [-3.078, 3.552, 7.231], [-1.539, 6.217, 7.232], [0.001, 3.552, 7.23], [3.077, 3.551, 7.23], [-6.153, 3.553, 7.23], [1.538, 6.216, 7.231], [-1.538, 0.888, 7.231], [-1.538, 2.665, 7.852], [1.539, 2.664, 7.852], [3.077, 5.327, 7.852], [-0.001, 5.328, 7.852], [-7.691, 2.665, 7.851], [-3.077, 5.328, 7.852], [-4.616, 2.663, 7.852], [1.54, 2.663, 9.74], [3.075, 5.325, 9.74], [-1.534, 2.662, 9.74], [-7.69, 2.667, 9.739], [0.003, 5.326, 9.74], [-3.079, 5.327, 9.741], [-4.615, 2.667, 9.74], [3.072, 3.549, 10.392], [-1.538, 6.218, 10.384], [-1.54, 0.886, 10.386], [0.006, 3.55, 10.392], [-6.154, 3.557, 10.392], [1.538, 6.218, 10.388], [-3.074, 3.552, 10.389], [4.619, 4.416, 11.919], [1.544, 4.47, 11.95], [-0.03, 1.766, 11.952], [-1.515, 4.455, 11.921], [-0.009, 7.115, 11.923], [-4.586, 4.416, 11.955], [-3.074, 1.778, 11.919], [1.54, 2.646, 14.086], [-1.652, 2.778, 14.15], [0.078, 5.387, 14.177], [3.224, 5.349, 14.154], [6.058, 5.334, 14.155], [-3.031, 5.227, 14.174], [-4.652, 2.489, 14.173], [1.557, 2.624, 16.687], [-3.616, 3.486, 16.472], [4.469, 3.981, 16.51], [-1.359, 1.401, 16.473], [-1.06, 4.55, 16.495], [-6.512, 2.13, 16.474], [1.88, 5.808, 16.482], [0.297, 1.124, 18.721], [-4.875, 2.204, 18.738], [-4.248, 5.104, 18.715], [3.647, 5.493, 18.752], [-1.94, 3.114, 18.743], [-1.477, 6.183, 18.744], [0.812, 4.418, 18.718], [1.573, 2.624, 20.842], [-3.781, 3.494, 20.948], [4.462, 3.866, 20.933], [-1.293, 1.646, 21.014], [-0.888, 4.436, 20.986], [-6.68, 2.269, 20.946], [1.951, 5.771, 20.883]]}}], "notes_on_the_results": {"notes": ["a negative interface energy may mean that the two crystals gain by reacting, or may come from where a free chemical potential was put in its range. The barrier is that of the arrangements found, and another search could give a different one", "the search could add or remove atoms at the chemical potentials given, as if from a reservoir, and the interface energy includes what that gained; had the two crystals been their only source, with pure elements left over, the same cells would give −1.26 J/m², or less if those elements reacted in turn"]}, "run_times": ["structure search with the learned potential PET-MAD, 2 runs (77 to 166 atoms): 540 to 950 s each on 16 vCPUs (AMD EPYC).", "r²SCAN relaxation in our DFT code, 2 runs (77 to 166 atoms): 114 to 179 s each on 16 vCPUs (AMD EPYC).", "r²SCAN single point in our DFT code (77 atoms): 788 s on 16 vCPUs (Intel Xeon).", "r²SCAN single point in our DFT code (166 atoms): 121 s on 16 vCPUs (AMD EPYC)."]}